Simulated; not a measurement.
{"formula": "CaSnO2S", "space_group": "P4mm", "property": "effective masses", "method": {"name": "r²SCAN without spin–orbit coupling or phonons, as the bare bands' conductivity masses, averaged over each edge's carriers at 300 K", "program": "The DFT code and BoltzTraP2 26.3.1", "known_error": "In our tests against HSE06 with spin–orbit coupling, r²SCAN's mean masses were 8% off for the electrons of 12 semiconductors and 13% off for the holes of nine, which were mostly too light."}, "notes": ["A carrier's mass is the harmonic mean over directions.", "The distance to the next band is the least at one k-point, among the states within 0.1 eV of the edge.", "The remaining notes are on the crystal's structure and ground state.", "The gap in r²SCAN is typically 20 to 30% too narrow, by our tests."], "structure": {"cell": {"a": 3.842, "c": 5.791}, "sites": [["Ca", "1a", 0, 0, 0], ["Sn", "1b", 0.5, 0.5, 0.3708], ["O", "2c", 0.5, 0, 0.2438], ["S", "1b", 0.5, 0.5, 0.7784]], "relaxed_in": "r²SCAN", "starting_structure": "a calculated one from the Open Quantum Materials Database"}, "values": {"electron_mass_mₑ": 0.21, "electron_masses_by_direction_mₑ": {"in the ab plane": 0.23, "along c": 0.17}, "electron_density_of_states_mass_mₑ": 0.21, "effective_density_of_conduction_states_at_300_K_per_cm3": 2.3e+18, "conduction_bottom_at": "Γ", "distance_to_the_next_conduction_band_eV": 3.83, "hole_mass_mₑ": 1.3, "hole_masses_by_direction_mₑ": {"in the ab plane": 0.97, "along c": 3.6}, "hole_density_of_states_mass_mₑ": 4.9, "effective_density_of_valence_states_at_300_K_per_cm3": 2.7e+20, "valence_top_at": "X", "distance_to_the_next_valence_band_eV": 0.0}, "ground_state": {"method": "r²SCAN", "program": "dft", "energy_above_hull_meV_per_atom": 22, "magnetic_order": "none"}, "run_times": {"this_property": ["r²SCAN single point with band energies, 6 runs (5 atoms, 100 k-points): from 8 s (bands at 320 k-points) to 12 s (bands at 239 k-points) on 4 vCPUs (AMD EPYC), summing to 59 s.", "BoltzTraP2, band interpolation and Boltzmann transport (5 atoms, 3 bands, 594 irreducible k-points): 40 s on 4 vCPUs (AMD EPYC).", "Together these used 6.6 vCPU-minutes."]}}